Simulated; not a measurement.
{"formula": "Hf2FeIr2CuGa2", "space_group": "P-4m2", "property": "electric field gradients and quadrupole couplings", "method": {"name": "r²SCAN", "program": "dft", "known_error": "These runs use the DFT code's usual PAW data, as the ground state did."}, "notes": ["The gradients are for atoms at rest. Vzz is the tensor's principal value of largest size. A coupling is the size of eQVzz/h, for the isotope's tabulated quadrupole moment Q (Stone, IAEA, INDC(NDS)-0833, 2021). A site's number counts its element's sites in the structure's order.", "Spin–orbit coupling is left out, which can move the gradients at and beside Hf and Ir. In our tests it moved some heavy elements' by next to nothing, and Bi's in Bi₂Se₃ by over half.", "The gradients are those of the magnetic state, whose order, uneven filling of the orbitals or slight distortion can give a site a gradient or an asymmetry that the structure's symmetry forbids. Where it makes a site's atoms differ, the largest is given. An NQR line leaves out the hyperfine field of that order, which would split it.", "The remaining notes are on the crystal's structure and ground state.", "r²SCAN puts the magnetic metals Cr, Fe and Co too low in energy beside many of their compounds, so one that has been made can seem unstable, most of all where that element is among its competing phases.", "r²SCAN can give a metal moments that are too large, or that the real one lacks, and can choose the wrong order."], "caution": "Some of these results are doubtful; see the notes after them.", "values": {"sites": {"Hf": {"Vzz_1e21_V_per_m2": 3.44, "asymmetry": 0.87, "isotope": "177Hf", "quadrupole_coupling_size_MHz": 281, "highest_NQR_line_MHz": 55.3}, "Fe": {"Vzz_1e21_V_per_m2": -0.87, "asymmetry": 0.0}, "Ir1": {"Vzz_1e21_V_per_m2": 5.75, "asymmetry": 0.0, "Vzz_axis": "along c", "isotope": "191Ir", "quadrupole_coupling_size_MHz": 113, "highest_NQR_line_MHz": 56.7}, "Ir2": {"Vzz_1e21_V_per_m2": -7.13, "asymmetry": 0.0, "Vzz_axis": "along c", "isotope": "191Ir", "quadrupole_coupling_size_MHz": 141, "highest_NQR_line_MHz": 70.3}, "Cu": {"Vzz_1e21_V_per_m2": -0.16, "asymmetry": 0.0, "isotope": "63Cu", "quadrupole_coupling_size_MHz": 0.853, "highest_NQR_line_MHz": 0.426}, "Ga": {"Vzz_1e21_V_per_m2": -1.19, "asymmetry": 0.64, "isotope": "69Ga", "quadrupole_coupling_size_MHz": 4.93, "highest_NQR_line_MHz": 2.63}}}, "structure": {"cell": {"a": 4.394, "c": 6.267}, "sites": [["Hf", "2g", 0, 0.5, 0.2481], ["Fe", "1a", 0, 0, 0], ["Ir", "1b", 0.5, 0.5, 0], ["Ir", "1d", 0, 0, 0.5], ["Cu", "1c", 0.5, 0.5, 0.5], ["Ga", "2g", 0, 0.5, 0.755]], "relaxed_in": "r²SCAN", "starting_structure": "a calculated one from the Open Quantum Materials Database"}, "ground_state": {"method": "r²SCAN", "program": "dft", "energy_above_hull_meV_per_atom": 117, "magnetic_order": "antiferromagnetic"}, "notes_on_the_results": {"notes": ["By Löwdin's projections in the DFT code, Ir1's d orbitals hold 8.03 electrons, and dxy + dx²−y² − (dxz + dyz)/2 − dz² is −0.05, with z along the axis of Vzz; Ir2's d orbitals hold 8.07 electrons, and dxy + dx²−y² − (dxz + dyz)/2 − dz² is +0.04, with z along the axis of Vzz. These counts move charge from anions to cations, so they compare only between sites with like neighbours, and to about 0.03 electron. A positive imbalance makes Vzz more positive, but uneven p orbitals, which aren't counted, often outweigh it.", "The gradient at Ir1 and Ir2 is less sure than the known error says.", "At Hf, Fe, Cu and Ga, a coarser mesh of k-points may change the gradient by up to a quarter, or by 0.04 × 10²¹ V/m² where it is small.", "Where the asymmetry is near 1, Vzz's sign and axis say little."]}, "run_times": {"this_property": ["r²SCAN single point with electric field gradients (16 atoms, 700 k-points, spin-polarised): 2.3 min on 16 vCPUs (Intel Xeon).", "r²SCAN single point with electric field gradients on a coarser k-mesh as a check (16 atoms, 360 k-points, spin-polarised): 7.9 min on 4 vCPUs (Intel Xeon).", "r²SCAN single point (16 atoms, 400 k-points, spin-polarised): 1.9 min on 16 vCPUs (AMD EPYC).", "Together these used 98 vCPU-minutes."]}}